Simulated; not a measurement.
{"material": "amorphous C₈₃H₁₇ at 1.898 g/cm³", "family": "covalent amorphous films", "design": {"base": "C", "second": "H", "second_percent": 17, "third": null, "third_percent": 0, "fourth": null, "fourth_percent": 0, "packing": 61}, "nominal_atomic_percent": {"C": 83.0, "H": 17.0}, "method": "One cell of this glass, which learned potentials quenched from the melt and DFT then relaxed. One cell's values scatter about the glass's. Springs hindered gas molecules from forming while it was hot, and where there is Si they also hinder any O from bonding to C or H. The density is an input. So fast a quench leaves far more dangling bonds than a real film has, and the composition may really crystallise or unmix. VASP then calculated the cells in r²SCAN+rVV10 at one k-point, without spin. A cell counts as relaxed if no force is over 0.15 eV/Å. A learned potential proposes how the ions follow a strain or a field, and directions in which it slides are pinned. That can leave one cell's modulus a fifth too high. The moduli are Voigt's averages, an upper bound. Neighbours are counted within 0.4 Å of the sum of their covalent radii but not across four-membered rings, and their means are over the atoms other than hydrogen. The mean bond length averages each kind of bond's median, and leaves out bonds to hydrogen. The formation energy is from the elements' crystals and molecules, whose runs had their own cutoff and k-meshes, with no correction. The electrons' responses are plain r²SCAN's. The spectrum is of independent electrons on a finer mesh, with the empty bands raised by HSE06's shift. The index is at 633 nm, from ε∞ in a finite field, with that spectrum's dispersion. A defect's absorption can pull a cell's index below √ε∞.", "check_against_measurements": {"summary": "Against measurements on deposited films, at their measured densities, this method's mean error, and its root-mean-square error in a change, were: Young's modulus 15% high and 31% (9 cases, and 4 with no value); index 31% high and 76% (10 cases, and 7 with no value); dielectric constant κ 4% low and 23% (13 cases, and 1 with no value). Over amorphous materials of all sorts, they were 1% high and 2% for 50 bond lengths, and 1% high and 13% for 53 coordination numbers. The index did no better than predicting no change. No formation energy or thermal conductivity was compared.", "properties": {"Young's modulus": {"bar": "missed, with an error in a change of 31%, against a bar of 22% and 143% for predicting no change", "least_change_taken_as_resolved": "37%"}, "dielectric constant κ": {"bar": "missed, with an error in a change of 23%, against a bar of 15% and 40% for predicting no change", "least_change_taken_as_resolved": "27%"}, "mean bond length": {"bar": "missed, with an error in a change of 2.7% among films, against a bar of 2% and 22% for predicting no change", "least_change_taken_as_resolved": "4%"}, "mean coordination number": {"bar": "missed, with an error in a change of 13% (15% among films), against a bar of 10% and 69% for predicting no change", "least_change_taken_as_resolved": "17%"}}, "failed": {"refractive index": "an error in a change of 76%, against a bar of 3.5% and 18% for predicting no change"}}, "atoms_in_the_cell": {"C": 97, "H": 20}, "density_g_per_cm3": 1.898, "youngs_modulus_gpa": 182.673, "mean_coordination": 3.134, "mean_bond_length_angstrom": 1.457, "formation_energy_ev_per_atom": 0.434, "pressure_gpa": -2.704, "bulk_modulus_gpa": 123.989, "shear_modulus_gpa": 72.81, "hse06_gap_between_levels_at_gamma_ev": 0.725, "failures": ["It gave no response to a field. The electrons didn't reach self-consistency."], "structure_from_the_learned_potential": {"cubic_cell_side_angstrom": 10.122, "positions_angstrom": {"C": [[1.968, 4.165, 1.349], [1.013, 4.885, 7.076], [4.277, 2.537, 5.137], [2.627, 2.404, 7.608], [6.103, 3.113, 8.985], [9.567, 0.127, 2.988], [0.103, 2.741, 1.166], [7.979, 0.665, 0.257], [9.91, 1.406, 7.075], [4.857, 8.462, 7.022], [5.784, 8.344, 5.93], [6.119, 9.287, 4.78], [2.192, 2.005, 6.367], [0.943, 4.267, 5.765], [8.173, 7.643, 5.814], [7.482, 7.197, 1.915], [1.529, 2.974, 0.948], [0.365, 3.181, 3.738], [7.082, 10.102, 2.53], [6.746, 7.416, 7.858], [6.346, 7.693, 2.844], [0.975, 7.19, 3.35], [6.731, 3.522, 1.363], [4.06, 2.781, 7.662], [1.757, 2.445, 8.803], [0.57, 4.544, 8.498], [8.88, 7.234, 2.202], [3.52, 8.674, 9.907], [8.144, 2.121, 9.779], [3.012, 1.847, 5.153], [3.297, 4.715, 1.193], [9.524, 2.698, 7.723], [0.362, 9.318, 4.899], [6.892, 0.084, 1.182], [4.827, 2.852, 6.427], [9.216, 7.442, 7.894], [8.94, 9.918, 10.061], [9.894, 2.359, 2.596], [2.257, 0.976, 4.278], [9.565, 2.704, 10.111], [1.226, 0.373, 5.218], [7.23, 3.051, 2.647], [1.126, 6.447, 1.989], [1.197, 4.995, 2.229], [6.841, 2.938, 7.781], [5.787, 5.922, 0.623], [6.239, 3.108, 6.503], [9.257, 8.018, 6.608], [8.124, 6.5, 9.829], [1.34, 6.502, 4.62], [4.7, 3.084, 8.869], [6.448, 0.243, 5.706], [8.572, 6.944, 4.593], [7.784, 0.536, 5.996], [9.442, 6.133, 0.119], [7.959, 7.067, 8.543], [3.38, 6.039, 0.756], [0.281, 6.741, 8.169], [1.945, 0.848, 2.861], [6.431, 3.182, 3.9], [8.217, 5.612, 4.421], [8.262, 0.777, 2.897], [0.365, 8.273, 5.918], [0.517, 2.966, 5.135], [3.429, 10.082, 9.64], [2.301, 6.913, 1.056], [4.165, 3.199, 2.826], [6.906, 7.621, 6.468], [6.941, 3.563, 5.242], [2.46, 8.206, 0.64], [4.561, 7.753, 9.443], [6.955, 2.997, 0.061], [7.668, 4.745, 5.41], [8.119, 2.218, 8.111], [9.742, 9.084, 3.806], [7.104, 6.598, 0.707], [2.83, 0.879, 0.403], [1.037, 6.296, 7.036], [5.737, 4.698, 1.552], [0.302, 3.119, 8.854], [5.359, 7.878, 8.221], [0.194, 5.702, 9.14], [4.638, 6.55, 0.195], [5.013, 2.898, 3.905], [2.172, 2.083, 10.078], [9.448, 7.632, 3.52], [1.128, 5.15, 4.657], [0.758, 1.669, 5.946], [0.444, 0.998, 2.712], [6.487, 9.077, 3.467], [4.403, 4.089, 1.782], [0.809, 4.472, 3.439], [8.39, 2.11, 2.749], [2.881, 0.67, 1.865], [9.822, 6.592, 1.375], [1.155, 7.118, 5.899], [8.428, 1.142, 7.038]], "H": [[9.785, 0.093, 9.451], [5.445, 7.687, 2.225], [3.123, 2.981, 2.993], [1.837, 10.063, 6.021], [6.097, 9.641, 0.696], [6.056, 5.105, 2.526], [8.938, 8.904, 0.31], [3.861, 0.377, 2.234], [0.287, 0.732, 7.782], [4.103, 3.111, 9.76], [7.713, 5.103, 6.434], [1.503, 8.134, 3.248], [1.691, 8.928, 0.884], [5.668, 0.596, 6.361], [3.879, 8.92, 6.947], [8.474, 0.121, 5.282], [3.797, 0.342, 8.696], [6.163, 6.975, 3.646], [8.405, 5.182, 3.445], [9.387, 3.444, 6.958]]}}, "structure_relaxed_by_dft": {"cubic_cell_side_angstrom": 10.122, "positions_angstrom": {"C": [[1.956, 4.147, 1.35], [1.04, 4.873, 7.096], [4.279, 2.58, 5.127], [2.63, 2.366, 7.613], [6.093, 3.126, 8.984], [9.579, 0.126, 2.978], [0.073, 2.756, 1.164], [7.963, 0.665, 0.221], [9.896, 1.385, 7.084], [4.896, 8.501, 7.045], [5.822, 8.384, 5.928], [6.088, 9.3, 4.741], [2.193, 1.999, 6.37], [0.949, 4.274, 5.788], [8.202, 7.698, 5.813], [7.484, 7.191, 1.909], [1.498, 2.965, 0.939], [0.393, 3.178, 3.759], [7.075, 10.112, 2.505], [6.783, 7.454, 7.87], [6.336, 7.699, 2.812], [0.971, 7.2, 3.353], [6.724, 3.512, 1.364], [4.061, 2.756, 7.67], [1.743, 2.423, 8.807], [0.577, 4.533, 8.508], [8.887, 7.237, 2.194], [3.56, 8.675, 9.933], [8.126, 2.118, 9.758], [3.016, 1.856, 5.14], [3.286, 4.7, 1.177], [9.514, 2.684, 7.719], [0.355, 9.321, 4.907], [6.876, 0.107, 1.156], [4.827, 2.868, 6.427], [9.236, 7.406, 7.891], [8.914, 9.898, 10.045], [9.898, 2.362, 2.61], [2.275, 0.975, 4.288], [9.54, 2.71, 10.106], [1.228, 0.374, 5.223], [7.224, 3.044, 2.651], [1.126, 6.435, 1.986], [1.211, 4.986, 2.247], [6.84, 2.959, 7.783], [5.785, 5.922, 0.608], [6.234, 3.142, 6.507], [9.293, 8.044, 6.631], [8.136, 6.449, 9.827], [1.352, 6.517, 4.644], [4.689, 3.08, 8.872], [6.383, 0.25, 5.693], [8.578, 6.98, 4.595], [7.733, 0.536, 6.003], [9.449, 6.105, 0.131], [7.969, 7.017, 8.523], [3.372, 6.018, 0.741], [0.305, 6.721, 8.181], [1.954, 0.853, 2.866], [6.43, 3.206, 3.9], [8.226, 5.649, 4.44], [8.264, 0.768, 2.887], [0.395, 8.28, 5.939], [0.514, 2.969, 5.153], [3.451, 10.086, 9.649], [2.288, 6.904, 1.05], [4.181, 3.156, 2.782], [6.951, 7.695, 6.472], [6.936, 3.597, 5.253], [2.481, 8.2, 0.671], [4.571, 7.762, 9.463], [6.932, 2.989, 0.056], [7.654, 4.779, 5.427], [8.102, 2.216, 8.115], [9.758, 9.085, 3.801], [7.115, 6.591, 0.7], [2.852, 0.875, 0.41], [1.085, 6.299, 7.068], [5.737, 4.69, 1.55], [0.297, 3.107, 8.851], [5.393, 7.903, 8.229], [0.213, 5.689, 9.159], [4.633, 6.533, 0.181], [5.012, 2.938, 3.905], [2.146, 2.058, 10.08], [9.475, 7.638, 3.51], [1.118, 5.171, 4.676], [0.749, 1.652, 5.953], [0.452, 1.001, 2.7], [6.479, 9.084, 3.44], [4.403, 4.072, 1.762], [0.829, 4.482, 3.459], [8.392, 2.112, 2.77], [2.886, 0.658, 1.871], [9.825, 6.576, 1.385], [1.203, 7.134, 5.93], [8.398, 1.11, 7.052]], "H": [[9.782, 0.037, 9.448], [5.447, 7.731, 2.17], [3.149, 2.876, 2.918], [1.831, 10.032, 6.023], [6.055, 9.698, 0.669], [6.033, 5.093, 2.538], [8.882, 8.887, 0.308], [3.865, 0.336, 2.229], [0.266, 0.717, 7.808], [4.095, 3.102, 9.769], [7.676, 5.144, 6.452], [1.516, 8.13, 3.23], [1.733, 8.932, 0.95], [5.573, 0.624, 6.303], [3.924, 8.978, 6.97], [8.424, 0.103, 5.294], [3.787, 0.335, 8.686], [6.111, 6.983, 3.61], [8.474, 5.203, 3.48], [9.385, 3.435, 6.952]]}}, "run_times": ["melt and quenches on learned NEPs in LAMMPS, and an anneal on PET-MAD-S 1.6, 6 runs (110 to 117 atoms): 6,077 to 9,390 s each on 4 vCPUs (AMD EPYC).", "r²SCAN+rVV10 relaxation in VASP, 5 runs (116 to 117 atoms): 259 to 521 s each on 16 vCPUs (AMD EPYC).", "r²SCAN response to a field in VASP, with no result, 3 runs: 37 to 4,838 s each on 16 vCPUs (AMD EPYC, Intel Xeon).", "r²SCAN+rVV10 elastic constants in VASP, 5 runs (116 to 117 atoms): 586 to 855 s each on 16 vCPUs (AMD EPYC).", "HSE06 levels in VASP, 4 runs (116 to 117 atoms): 53 to 772 s each on 16 vCPUs (AMD EPYC, Intel Xeon).", "r²SCAN optical spectrum in VASP, 4 runs (116 to 117 atoms): 353 to 602 s each on 16 vCPUs (AMD EPYC).", "r²SCAN response to a field in VASP (117 atoms): 3,220 s on 16 vCPUs (AMD EPYC).", "a step, with no result: 9,047 s on 16 vCPUs (AMD EPYC).", "r²SCAN+rVV10 force constants in VASP (117 atoms): 616 s on 16 vCPUs (AMD EPYC)."]}